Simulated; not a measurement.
{"material": "amorphous SiO₂/largely crystalline HfO₂ with an oxide layer of Pm, at 3.6×10¹⁴ cations/cm²", "family": "thinner and thicker dipole layers between amorphous silica and largely crystalline hafnia", "design": {"dopant": "Pm", "codopant": null, "share": 50, "cations": 4}, "added_cations_1e14_per_cm2": {"Pm": 3.63}, "method": "Learned potentials made this structure. NEP89 quenched the two films, and PET-MAD relaxed them, and then, with every mass set to 25 u, melted the middle of the stack at 5000 K, held it at 3200 K for 4.5 ps, cooled it to 1400 K in 9 ps and then to 100 K, and relaxed it. r²SCAN in our DFT code at 500 eV (PAW, Γ point, dipole correction) then relaxed it for up to 12 steps, towards 0.12 eV/Å. Atoms tagged 0 stayed where the potentials put them, and those tagged 2 moved as one body. The undoped stacks' and crystalline oxides' values were calculated beforehand in our DFT code, with the same PAW files. A threshold shift is the vacuum step of a blank, which is the same stack with a layer of HfO₂, less this stack's. The learned potential is poor for open 4f shells, so it melted La in place of Pm, and only the DFT relaxation tells the two apart. There Pm is trivalent, with its 4f electrons held in the core, so their levels are left out of the gap. The blank's layer has as many cations as this one. What HSE06 adds to the blank is taken from a blank with eight. No cell was tested for whether bonds still join the silica to the hafnia.", "check_against_measurements": "At this dose the method failed its check. With La, Al and Y, mean shifts from the blank were 0.165 V off, where predicting no shift gives 0.166, though the three came out in the measured order. From the stack with no layer, which wasn't the check's zero, they were 0.05 V off. The measured values were interpolated or scaled from other doses, and the other elements and quantities are unchecked at this one. No measured shift was compared for Pm.", "limits": "There is no silicon channel, gate metal or fixed charge, and the layer was put at the interface by hand. The potentials have no explicit long-range electrostatics. PET-MAD's energies favour large dipoles more than r²SCAN's do, so it probably exaggerates differences between layers. The slab's free faces can set its gap. The melt's height is fixed by an assumed volume for each oxide, which the added thickness mostly repeats.", "note": "This is one small glass. Its step scatters from glass to glass by 0.6 to 1.2 V, depending on the layer, so only the mean of many is a prediction. A state's shares are as our DFT code divides it among the atoms, and another division would give other shares.", "caution": "Some of these results are doubtful; see the notes after them.", "zero_of_the_shifts": "The blank only adds HfO₂ to HfO₂, which should shift nothing, yet its vacuum step lies 0.21 ± 0.05 V from that of the stack with no layer, for an unknown cause. So the zero of these shifts is unsure by about that much, and those from the blank were mostly more negative than the measured ones.", "threshold_shift_of_all_cells_V": {"mean": -0.421, "standard_error": 0.082, "cells": 128, "mean_from_the_stack_with_no_layer": -0.207}, "r2SCAN": {"vacuum_step_hafnia_less_silica_eV": -1.111, "slab_gap_eV": 4.414, "highest_filled_state_shares": {"O": 0.94, "Si": 0.03, "Hf": 0.01, "Pm": 0.02}, "lowest_empty_state_shares": {"O": 0.4, "Si": 0.0, "Hf": 0.59, "Pm": 0.01}, "threshold_shift_V": -0.621, "largest_force_left_eV_per_angstrom": 0.243, "dopants": {"Pm": {"effective_coordination_number": 4.64, "oxygen_bond_angstrom": 2.332, "share_of_its_oxygens_on_Si": 0.53, "share_of_its_oxygens_on_Hf": 0.71}}, "Si_O_Si_bridges": 40, "oxygens_on_one_Si": 16, "O_O_bonds": 0}, "structure_from_the_learned_potentials": {"cell_angstrom": [10.5, 10.5, 28.0], "elements": "O O O O Si O O Si Si Si O O Si O O O O Si Si O O O O O Si Si O Si O O O O O Si Si Si O Si Si Si Si O O O O O O Si O O O O O O O O O O Si Si Si O O Si O O Si O O O Si O O O O O Hf O O Hf O O O O Hf O O O O O O O Hf O Hf O Hf O O Hf O O Hf Hf Hf Hf O Hf Hf O O Hf O O Hf O O O O O O Hf Hf O Hf O O O O O Hf Hf Hf O O Hf O Hf O O Hf O O O Pm O Pm O O Pm O O O Pm", "tags": "1011010000011000100100010110010101111111100011011001010111101110100100012111122221221221111122111222111211122112121221212111211212122222122112221111111111", "positions_angstrom": [[2.149, 6.35, 10.421], [8.428, 9.501, 7.393], [1.563, 2.484, 9.356], [7.64, 6.673, 11.454], [6.46, 1.243, 5.917], [5.754, 8.219, 13.894], [7.334, 5.438, 5.634], [0.918, 10.482, 6.431], [5.293, 10.36, 8.161], [8.407, 6.592, 6.092], [3.147, 2.494, 6.0], [10.103, 3.656, 13.55], [6.804, 9.999, 10.474], [2.041, 4.934, 5.97], [6.105, 4.55, 7.883], [6.341, 0.931, 7.509], [5.369, 10.366, 9.769], [0.314, 2.493, 8.244], [7.405, 8.448, 8.089], [2.175, 9.787, 10.291], [0.814, 1.424, 7.153], [8.409, 8.034, 5.262], [5.873, 8.886, 7.7], [4.696, 5.306, 10.031], [0.693, 5.272, 6.838], [5.433, 9.652, 13.194], [8.37, 4.324, 11.714], [3.574, 0.929, 6.045], [9.287, 2.164, 8.637], [4.49, 2.726, 9.707], [3.861, 0.274, 7.521], [3.952, 9.751, 12.485], [2.281, 0.068, 5.533], [0.868, 9.489, 9.313], [9.388, 7.656, 17.903], [8.981, 5.832, 11.336], [5.603, 6.077, 16.822], [0.768, 6.521, 9.596], [9.237, 1.279, 10.035], [3.368, 5.486, 11.044], [2.634, 10.441, 11.749], [7.872, 6.982, 7.584], [10.147, 10.115, 5.482], [5.003, 0.852, 5.247], [0.429, 7.439, 18.338], [0.308, 8.054, 9.745], [0.218, 3.897, 7.502], [9.037, 3.045, 12.467], [2.711, 3.98, 11.211], [9.927, 5.966, 6.067], [1.153, 6.205, 8.065], [5.792, 0.344, 14.279], [7.592, 0.254, 5.256], [1.544, 0.034, 12.936], [3.555, 4.084, 8.01], [7.743, 0.8, 10.306], [3.964, 6.03, 12.392], [7.91, 2.212, 13.221], [2.915, 2.648, 10.295], [6.264, 4.364, 6.252], [2.615, 5.841, 15.41], [10.264, 0.073, 9.768], [7.479, 8.751, 9.68], [4.898, 4.13, 8.924], [9.765, 2.126, 11.323], [6.743, 2.852, 5.802], [3.355, 4.049, 6.385], [9.939, 5.665, 10.008], [0.94, 9.397, 7.635], [4.732, 4.597, 5.696], [8.635, 9.6, 5.784], [6.573, 9.736, 12.023], [4.543, 9.497, 20.938], [5.958, 0.721, 18.892], [3.433, 2.427, 17.019], [0.844, 4.164, 18.133], [7.18, 1.733, 14.986], [7.312, 0.751, 22.698], [2.014, 9.495, 20.732], [0.772, 2.498, 22.32], [7.312, 7.753, 22.709], [1.147, 5.168, 15.173], [7.312, 4.246, 22.704], [4.868, 4.251, 22.746], [4.576, 0.652, 17.456], [4.868, 7.745, 22.749], [4.547, 2.5, 20.933], [0.769, 1.003, 18.499], [8.442, 2.304, 16.825], [8.33, 4.244, 19.117], [6.267, 3.704, 14.89], [10.101, 6.276, 12.443], [6.017, 2.498, 22.326], [9.79, 9.497, 20.941], [5.066, 3.969, 16.388], [8.562, 6.469, 17.151], [7.335, 2.48, 18.513], [4.87, 0.75, 22.749], [7.263, 6.006, 20.749], [6.015, 9.497, 22.33], [3.17, 4.31, 19.155], [3.12, 7.803, 19.015], [9.8, 0.704, 16.93], [0.767, 5.998, 22.322], [2.037, 2.627, 18.549], [1.84, 9.634, 18.497], [2.851, 7.288, 14.795], [3.429, 7.748, 21.217], [6.011, 5.999, 22.33], [7.948, 6.206, 14.436], [2.9, 6.177, 17.029], [8.676, 7.749, 21.231], [0.654, 1.537, 15.677], [7.262, 9.499, 20.745], [7.08, 5.826, 18.52], [4.546, 6.0, 20.93], [10.124, 4.252, 22.751], [3.005, 1.487, 11.408], [2.065, 7.751, 22.696], [5.838, 9.385, 17.016], [9.792, 6.001, 20.937], [1.783, 5.796, 18.668], [7.116, 9.51, 18.686], [3.238, 0.679, 19.038], [3.432, 4.249, 21.214], [5.916, 1.974, 16.693], [5.949, 7.647, 18.853], [2.018, 2.5, 20.732], [8.435, 7.724, 19.232], [2.065, 4.245, 22.689], [4.513, 7.709, 17.46], [3.434, 0.748, 21.215], [8.68, 4.25, 21.229], [10.125, 0.749, 22.749], [9.794, 2.502, 20.937], [0.77, 9.495, 22.322], [8.493, 0.673, 18.962], [8.682, 0.749, 21.226], [2.065, 0.746, 22.686], [8.547, 0.222, 15.304], [9.879, 5.912, 14.316], [2.016, 6.004, 20.736], [10.123, 7.746, 22.753], [7.267, 2.504, 20.743], [6.152, 5.834, 12.994], [10.13, 7.791, 14.874], [7.772, 8.463, 15.138], [6.009, 4.064, 18.242], [0.666, 9.589, 16.895], [1.603, 2.795, 14.255], [3.293, 9.514, 17.007], [8.753, 9.1, 17.333], [3.593, 4.575, 15.078], [1.526, 9.138, 14.806]]}, "structure_after_r2SCAN": {"cell_angstrom": [10.5, 10.5, 28.0], "elements": "O O O O Si O O Si Si Si O O Si O O O O Si Si O O O O O Si Si O Si O O O O O Si Si Si O Si Si Si Si O O O O O O Si O O O O O O O O O O Si Si Si O O Si O O Si O O O Si O O O O O Hf O O Hf O O O O Hf O O O O O O O Hf O Hf O Hf O O Hf O O Hf Hf Hf Hf O Hf Hf O O Hf O O Hf O O O O O O Hf Hf O Hf O O O O O Hf Hf Hf O O Hf O Hf O O Hf O O O Pm O Pm O O Pm O O O Pm", "tags": "1011010000011000100100010110010101111111100011011001010111101110100100012111122221221221111122111222111211122112121221212111211212122222122112221111111111", "positions_angstrom": [[2.144, 6.356, 10.433], [8.428, 9.501, 7.393], [1.559, 2.405, 9.341], [7.735, 6.468, 11.222], [6.46, 1.243, 5.917], [5.666, 7.862, 13.502], [7.334, 5.438, 5.634], [0.918, 10.482, 6.431], [5.293, 10.36, 8.161], [8.407, 6.592, 6.092], [3.147, 2.494, 6.0], [9.87, 3.237, 13.629], [6.758, 9.996, 10.453], [2.041, 4.934, 5.97], [6.105, 4.55, 7.883], [6.341, 0.931, 7.509], [5.316, 10.348, 9.764], [0.314, 2.493, 8.244], [7.405, 8.448, 8.089], [2.005, 9.726, 10.317], [0.814, 1.424, 7.153], [8.409, 8.034, 5.262], [5.873, 8.886, 7.7], [4.704, 5.273, 10.071], [0.693, 5.272, 6.838], [5.279, 9.348, 13.02], [8.29, 4.064, 11.638], [3.574, 0.929, 6.045], [9.287, 2.164, 8.637], [4.494, 2.705, 9.694], [3.861, 0.274, 7.521], [3.819, 9.484, 12.299], [2.281, 0.068, 5.533], [0.756, 9.401, 9.288], [9.279, 6.964, 17.36], [9.024, 5.548, 11.307], [5.545, 5.426, 16.326], [0.757, 6.443, 9.6], [9.182, 1.207, 9.969], [3.308, 5.414, 11.045], [2.552, 10.368, 11.73], [7.872, 6.982, 7.584], [10.147, 10.115, 5.482], [5.003, 0.852, 5.247], [0.347, 6.901, 17.78], [0.212, 7.954, 9.724], [0.218, 3.897, 7.502], [8.906, 2.752, 12.407], [2.653, 3.922, 11.115], [9.927, 5.966, 6.067], [1.153, 6.205, 8.065], [5.483, -0.086, 14.246], [7.592, 0.254, 5.256], [1.559, -0.052, 13.029], [3.555, 4.084, 8.01], [7.665, 0.808, 10.25], [3.893, 5.885, 12.413], [7.739, 1.833, 12.972], [2.912, 2.573, 10.267], [6.264, 4.364, 6.252], [2.466, 5.187, 15.099], [10.104, -0.059, 9.678], [7.458, 8.748, 9.683], [4.898, 4.13, 8.924], [9.78, 1.944, 11.289], [6.743, 2.852, 5.802], [3.355, 4.049, 6.385], [10.036, 5.458, 10.016], [0.94, 9.397, 7.635], [4.732, 4.597, 5.696], [8.635, 9.6, 5.784], [6.497, 9.701, 11.993], [4.306, 8.738, 20.407], [5.683, -0.074, 18.351], [3.139, 1.717, 16.391], [0.472, 3.505, 17.895], [7.014, 1.307, 14.731], [7.075, -0.008, 22.167], [1.778, 8.737, 20.201], [0.535, 1.739, 21.789], [7.075, 6.994, 22.179], [0.93, 4.687, 15.138], [7.075, 3.487, 22.173], [4.632, 3.493, 22.216], [4.34, -0.035, 16.854], [4.632, 6.987, 22.218], [4.311, 1.741, 20.402], [0.457, 0.107, 18.344], [8.173, 1.744, 16.451], [8.077, 3.528, 18.604], [6.041, 3.174, 14.614], [10.052, 5.816, 12.532], [5.78, 1.739, 21.796], [9.554, 8.738, 20.41], [4.758, 3.39, 16.03], [8.638, 5.679, 16.589], [6.968, 1.826, 18.078], [4.633, -0.009, 22.218], [7.026, 5.247, 20.218], [5.779, 8.738, 21.799], [2.887, 3.466, 18.611], [2.946, 7.099, 18.481], [9.545, 0.124, 16.718], [0.53, 5.239, 21.792], [1.613, 1.831, 17.941], [1.636, 8.895, 17.984], [2.758, 6.708, 14.722], [3.192, 6.989, 20.687], [5.775, 5.24, 21.799], [7.67, 5.861, 14.117], [2.999, 5.216, 16.684], [8.439, 6.991, 20.7], [0.474, 1.458, 16.118], [7.025, 8.74, 20.214], [6.926, 5.138, 17.995], [4.309, 5.241, 20.399], [9.888, 3.493, 22.22], [2.975, 1.394, 11.377], [1.828, 6.992, 22.165], [5.72, 8.637, 16.447], [9.555, 5.242, 20.406], [1.602, 5.012, 18.188], [6.869, 8.769, 18.162], [3.004, -0.033, 18.436], [3.195, 3.49, 20.684], [5.666, 1.462, 16.396], [5.755, 6.96, 18.356], [1.782, 1.742, 20.201], [8.273, 6.896, 18.664], [1.829, 3.486, 22.158], [4.336, 7.0, 16.92], [3.197, -0.011, 20.684], [8.443, 3.491, 20.699], [9.888, -0.01, 22.218], [9.558, 1.743, 20.406], [0.534, 8.737, 21.791], [8.223, -0.003, 18.448], [8.446, -0.01, 20.696], [1.828, -0.013, 22.155], [8.431, -0.258, 14.94], [9.566, 5.384, 14.397], [1.779, 5.246, 20.205], [9.886, 6.987, 22.223], [7.031, 1.745, 20.212], [6.122, 5.626, 12.549], [9.96, 7.301, 14.732], [7.636, 8.103, 14.725], [5.702, 3.476, 17.894], [0.555, 9.219, 16.291], [1.4, 2.299, 14.341], [3.115, 8.79, 16.44], [8.599, 8.418, 16.893], [3.258, 3.864, 14.553], [1.391, 8.465, 14.422]]}, "notes_on_the_results": {"known_limit": "Where our DFT code holds a lanthanide's 4f shell in the core, it uses pslibrary's PAW files with an added f projector. That projector was set by agreement with VASP, so a repeat in VASP isn't wholly independent. "}, "run_times": ["melt and quench of 2 cells with the learned potential PET-MAD, 64 runs (154 atoms): 2,827 to 5,290 s each on 4 vCPUs (AMD EPYC).", "r²SCAN relaxation in our DFT code, 128 runs (154 atoms): 116 to 854 s each on 16 vCPUs (AMD EPYC, Intel Xeon).", "HSE06 single point in our DFT code, 4 runs (154 atoms): 492 to 603 s each on 16 vCPUs (AMD EPYC)."]}